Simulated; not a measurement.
{"series": "dissociative adsorption, as the face changes (reaction: B(CH₃)₃(g) → B(CH₃)₂* + CH₃*; crystal: diamond; cover of the other sites: H)", "what_changes": "the face", "about": "These values are gathered from the members' own records, and the series may have further members that aren't given here. A pair of members is compared in the methods that have both. The methods disagree on it if two put it in opposite orders, each by more than any stated margin, and it's otherwise too close to tell if one is within that margin. Signs are counted likewise. A percentage is null where the mean size is within the margin. Agreement between methods doesn't show that they're right.", "quantities": [{"quantity": "the barrier from the lowest earlier minimum on the surface to the saddle, in eV", "methods_and_checks": [{"for": ["(001)-2×1, at the two atoms of one dimer (bare C and bare C)"], "about": "Plane-wave PAW DFT on slabs in the DFT code, with no zero-point terms. A learned potential proposed the structures, r²SCAN+rVV10 converged them, and any other method is a single point on those. This sort of step missed our check against measurements. Against 3 measured activation energies of hydrides' and HCl's sticking on Si(001) and Ge(001), with zero-point terms added and the lowest of our mechanisms for each, r²SCAN+rVV10 was off by 0.33 eV on average (98% of their mean size), and too low in each. On the same structures the error was 0.26 eV (77%) in HSE06-D3(BJ), 0.21 eV (62%) in rev-vdW-DF2, 0.19 eV (57%) in RPBE. An apparent activation energy of sticking is only a rough measure of the saddle's energy from the gas. RPBE has no dispersion term, so can put a state that dispersion binds, as it does a large adsorbed molecule, far too high. The methods' agreement is therefore also counted without it. A value “on a cluster” is a hybrid's on the slab, corrected to the named method on a cluster that is cut from it, and so isn't independent of that hybrid's."}, {"for": ["(110), at two bonded surface atoms (bare C and bare C)", "(111), at two neighbouring top atoms (bare C and bare C)"], "about": "Plane-wave PAW DFT on slabs in the DFT code, with no zero-point terms. A learned potential proposed the structures, r²SCAN+rVV10 converged them, and any other method is a single point on those. This sort of step missed our check against measurements. Against 3 measured activation energies of hydrides' and HCl's sticking on Si(001) and Ge(001), with zero-point terms added and the lowest of our mechanisms for each, r²SCAN+rVV10 was off by 0.33 eV on average (98% of their mean size), and too low in each. On the same structures the error was 0.26 eV (77%) in HSE06-D3(BJ), 0.21 eV (62%) in rev-vdW-DF2, 0.19 eV (57%) in RPBE. An apparent activation energy of sticking is only a rough measure of the saddle's energy from the gas. RPBE has no dispersion term, so can put a state that dispersion binds, as it does a large adsorbed molecule, far too high. The methods' agreement is therefore also counted without it."}], "members": [{"member": "(001)-2×1, at the two atoms of one dimer (bare C and bare C)", "r²SCAN+rVV10": 0.62, "CCSD(T) on a cluster": 0.78, "HSE06-D3(BJ)": 0.63, "rev-vdW-DF2": 0.62, "RPBE": 1.23, "ωB97M-V": 0.66}, {"member": "(110), at two bonded surface atoms (bare C and bare C)", "note": "Its own record lists a doubt.", "r²SCAN+rVV10": 1.29, "HSE06-D3(BJ)": 1.24, "rev-vdW-DF2": 1.21, "RPBE": 1.94, "ωB97M-V": 1.14}, {"member": "(111), at two neighbouring top atoms (bare C and bare C)", "note": "Its own record lists a doubt.", "r²SCAN+rVV10": 0.43, "HSE06-D3(BJ)": 0.39, "rev-vdW-DF2": 0.41, "RPBE": 0.48, "ωB97M-V": 0.28}], "agreement": {"margin": 0.03, "all methods but CCSD(T) on a cluster and RPBE": {"on_each_member's_sign": {"agree": 3, "disagree": 0}, "on_each_pair's_order": {"agree": 3, "disagree": 0}}, "all methods": {"on_each_member's_sign": {"agree": 3, "disagree": 0}, "on_each_pair's_order": {"agree": 3, "disagree": 0}}, "HSE06-D3(BJ) against r²SCAN+rVV10": {"on_each_member's_sign": {"agree": 3, "disagree": 0}, "on_each_pair's_order": {"agree": 3, "disagree": 0}, "mean_difference": -0.0267, "mean_absolute_difference_as_percent_of_the_mean_size": 4.3, "mean_absolute_difference_in_changes_between_members_as_percent_of_their_mean_size": 7.0}, "rev-vdW-DF2 against r²SCAN+rVV10": {"on_each_member's_sign": {"agree": 3, "disagree": 0}, "on_each_pair's_order": {"agree": 3, "disagree": 0}, "mean_difference": -0.0333, "mean_absolute_difference_as_percent_of_the_mean_size": 4.3, "mean_absolute_difference_in_changes_between_members_as_percent_of_their_mean_size": 9.3}, "ωB97M-V against r²SCAN+rVV10": {"on_each_member's_sign": {"agree": 3, "disagree": 0}, "on_each_pair's_order": {"agree": 3, "disagree": 0}, "mean_difference": -0.0867, "mean_absolute_difference_as_percent_of_the_mean_size": 14.5, "mean_absolute_difference_in_changes_between_members_as_percent_of_their_mean_size": 22.1}, "RPBE against r²SCAN+rVV10": {"on_each_member's_sign": {"agree": 3, "disagree": 0}, "on_each_pair's_order": {"agree": 3, "disagree": 0}, "mean_difference": 0.437, "mean_absolute_difference_as_percent_of_the_mean_size": 56.0, "mean_absolute_difference_in_changes_between_members_as_percent_of_their_mean_size": 69.8}}}, {"quantity": "the largest rise on the whole way from the reactants to the products, any desorption included, in eV", "methods_and_checks": [{"for": ["(001)-2×1, at the two atoms of one dimer (bare C and bare C)"], "about": "Plane-wave PAW DFT on slabs in the DFT code, with no zero-point terms. A learned potential proposed the structures, r²SCAN+rVV10 converged them, and any other method is a single point on those. This sort of step missed our check against measurements. Against 3 measured activation energies of hydrides' and HCl's sticking on Si(001) and Ge(001), with zero-point terms added and the lowest of our mechanisms for each, r²SCAN+rVV10 was off by 0.33 eV on average (98% of their mean size), and too low in each. On the same structures the error was 0.26 eV (77%) in HSE06-D3(BJ), 0.21 eV (62%) in rev-vdW-DF2, 0.19 eV (57%) in RPBE. An apparent activation energy of sticking is only a rough measure of the saddle's energy from the gas. RPBE has no dispersion term, so can put a state that dispersion binds, as it does a large adsorbed molecule, far too high. The methods' agreement is therefore also counted without it. A value “on a cluster” is a hybrid's on the slab, corrected to the named method on a cluster that is cut from it, and so isn't independent of that hybrid's."}, {"for": ["(110), at two bonded surface atoms (bare C and bare C)", "(111), at two neighbouring top atoms (bare C and bare C)"], "about": "Plane-wave PAW DFT on slabs in the DFT code, with no zero-point terms. A learned potential proposed the structures, r²SCAN+rVV10 converged them, and any other method is a single point on those. This sort of step missed our check against measurements. Against 3 measured activation energies of hydrides' and HCl's sticking on Si(001) and Ge(001), with zero-point terms added and the lowest of our mechanisms for each, r²SCAN+rVV10 was off by 0.33 eV on average (98% of their mean size), and too low in each. On the same structures the error was 0.26 eV (77%) in HSE06-D3(BJ), 0.21 eV (62%) in rev-vdW-DF2, 0.19 eV (57%) in RPBE. An apparent activation energy of sticking is only a rough measure of the saddle's energy from the gas. RPBE has no dispersion term, so can put a state that dispersion binds, as it does a large adsorbed molecule, far too high. The methods' agreement is therefore also counted without it."}], "members": [{"member": "(001)-2×1, at the two atoms of one dimer (bare C and bare C)", "r²SCAN+rVV10": 0.62, "CCSD(T) on a cluster": 0.78, "HSE06-D3(BJ)": 0.63, "rev-vdW-DF2": 0.62, "RPBE": 1.5, "ωB97M-V": 0.66}, {"member": "(110), at two bonded surface atoms (bare C and bare C)", "note": "Its own record lists a doubt.", "r²SCAN+rVV10": 1.29, "HSE06-D3(BJ)": 1.24, "rev-vdW-DF2": 1.21, "RPBE": 2.22, "ωB97M-V": 1.14}, {"member": "(111), at two neighbouring top atoms (bare C and bare C)", "note": "Its own record lists a doubt.", "r²SCAN+rVV10": 0.43, "HSE06-D3(BJ)": 0.39, "rev-vdW-DF2": 0.41, "RPBE": 1.24, "ωB97M-V": 0.28}], "agreement": {"margin": 0.03, "all methods but CCSD(T) on a cluster and RPBE": {"on_each_member's_sign": {"agree": 3, "disagree": 0}, "on_each_pair's_order": {"agree": 3, "disagree": 0}}, "all methods": {"on_each_member's_sign": {"agree": 3, "disagree": 0}, "on_each_pair's_order": {"agree": 3, "disagree": 0}}, "HSE06-D3(BJ) against r²SCAN+rVV10": {"on_each_member's_sign": {"agree": 3, "disagree": 0}, "on_each_pair's_order": {"agree": 3, "disagree": 0}, "mean_difference": -0.0267, "mean_absolute_difference_as_percent_of_the_mean_size": 4.3, "mean_absolute_difference_in_changes_between_members_as_percent_of_their_mean_size": 7.0}, "rev-vdW-DF2 against r²SCAN+rVV10": {"on_each_member's_sign": {"agree": 3, "disagree": 0}, "on_each_pair's_order": {"agree": 3, "disagree": 0}, "mean_difference": -0.0333, "mean_absolute_difference_as_percent_of_the_mean_size": 4.3, "mean_absolute_difference_in_changes_between_members_as_percent_of_their_mean_size": 9.3}, "ωB97M-V against r²SCAN+rVV10": {"on_each_member's_sign": {"agree": 3, "disagree": 0}, "on_each_pair's_order": {"agree": 3, "disagree": 0}, "mean_difference": -0.0867, "mean_absolute_difference_as_percent_of_the_mean_size": 14.5, "mean_absolute_difference_in_changes_between_members_as_percent_of_their_mean_size": 22.1}, "RPBE against r²SCAN+rVV10": {"on_each_member's_sign": {"agree": 3, "disagree": 0}, "on_each_pair's_order": {"agree": 3, "disagree": 0}, "mean_difference": 0.873, "mean_absolute_difference_as_percent_of_the_mean_size": 112.0, "mean_absolute_difference_in_changes_between_members_as_percent_of_their_mean_size": 14.0}}}, {"quantity": "the saddle's energy from the gas, in eV", "methods_and_checks": [{"for": ["(001)-2×1, at the two atoms of one dimer (bare C and bare C)"], "about": "Plane-wave PAW DFT on slabs in the DFT code, with no zero-point terms. A learned potential proposed the structures, r²SCAN+rVV10 converged them, and any other method is a single point on those. This sort of step missed our check against measurements. Against 3 measured activation energies of hydrides' and HCl's sticking on Si(001) and Ge(001), with zero-point terms added and the lowest of our mechanisms for each, r²SCAN+rVV10 was off by 0.33 eV on average (98% of their mean size), and too low in each. On the same structures the error was 0.26 eV (77%) in HSE06-D3(BJ), 0.21 eV (62%) in rev-vdW-DF2, 0.19 eV (57%) in RPBE. An apparent activation energy of sticking is only a rough measure of the saddle's energy from the gas. RPBE has no dispersion term, so can put a state that dispersion binds, as it does a large adsorbed molecule, far too high. The methods' agreement is therefore also counted without it. A value “on a cluster” is a hybrid's on the slab, corrected to the named method on a cluster that is cut from it, and so isn't independent of that hybrid's."}, {"for": ["(110), at two bonded surface atoms (bare C and bare C)", "(111), at two neighbouring top atoms (bare C and bare C)"], "about": "Plane-wave PAW DFT on slabs in the DFT code, with no zero-point terms. A learned potential proposed the structures, r²SCAN+rVV10 converged them, and any other method is a single point on those. This sort of step missed our check against measurements. Against 3 measured activation energies of hydrides' and HCl's sticking on Si(001) and Ge(001), with zero-point terms added and the lowest of our mechanisms for each, r²SCAN+rVV10 was off by 0.33 eV on average (98% of their mean size), and too low in each. On the same structures the error was 0.26 eV (77%) in HSE06-D3(BJ), 0.21 eV (62%) in rev-vdW-DF2, 0.19 eV (57%) in RPBE. An apparent activation energy of sticking is only a rough measure of the saddle's energy from the gas. RPBE has no dispersion term, so can put a state that dispersion binds, as it does a large adsorbed molecule, far too high. The methods' agreement is therefore also counted without it."}], "members": [{"member": "(001)-2×1, at the two atoms of one dimer (bare C and bare C)", "r²SCAN+rVV10": 0.24, "CCSD(T) on a cluster": 0.33, "HSE06-D3(BJ)": 0.25, "rev-vdW-DF2": 0.28, "RPBE": 1.5, "ωB97M-V": 0.19}, {"member": "(110), at two bonded surface atoms (bare C and bare C)", "note": "Its own record lists a doubt.", "r²SCAN+rVV10": 0.86, "HSE06-D3(BJ)": 0.8, "rev-vdW-DF2": 0.79, "RPBE": 2.22, "ωB97M-V": 0.61}, {"member": "(111), at two neighbouring top atoms (bare C and bare C)", "note": "Its own record lists a doubt.", "r²SCAN+rVV10": 0.02, "HSE06-D3(BJ)": -0.05, "rev-vdW-DF2": -0.33, "RPBE": 1.24, "ωB97M-V": -0.37}], "agreement": {"margin": 0.03, "all methods but CCSD(T) on a cluster and RPBE": {"on_each_member's_sign": {"agree": 2, "disagree": 0, "too_close_to_tell": 1}, "on_each_pair's_order": {"agree": 3, "disagree": 0}}, "all methods": {"on_each_member's_sign": {"agree": 2, "disagree": 1}, "on_each_pair's_order": {"agree": 3, "disagree": 0}}, "HSE06-D3(BJ) against r²SCAN+rVV10": {"on_each_member's_sign": {"agree": 2, "disagree": 0, "too_close_to_tell": 1}, "on_each_pair's_order": {"agree": 3, "disagree": 0}, "mean_difference": -0.04, "mean_absolute_difference_as_percent_of_the_mean_size": 12.5, "mean_absolute_difference_in_changes_between_members_as_percent_of_their_mean_size": 9.5}, "rev-vdW-DF2 against r²SCAN+rVV10": {"on_each_member's_sign": {"agree": 2, "disagree": 0, "too_close_to_tell": 1}, "on_each_pair's_order": {"agree": 3, "disagree": 0}, "mean_difference": -0.127, "mean_absolute_difference_as_percent_of_the_mean_size": 41.1, "mean_absolute_difference_in_changes_between_members_as_percent_of_their_mean_size": 46.4}, "ωB97M-V against r²SCAN+rVV10": {"on_each_member's_sign": {"agree": 2, "disagree": 0, "too_close_to_tell": 1}, "on_each_pair's_order": {"agree": 3, "disagree": 0}, "mean_difference": -0.23, "mean_absolute_difference_as_percent_of_the_mean_size": 61.6, "mean_absolute_difference_in_changes_between_members_as_percent_of_their_mean_size": 40.5}, "RPBE against r²SCAN+rVV10": {"on_each_member's_sign": {"agree": 2, "disagree": 0, "too_close_to_tell": 1}, "on_each_pair's_order": {"agree": 3, "disagree": 0}, "mean_difference": 1.28, "mean_absolute_difference_as_percent_of_the_mean_size": 342.9, "mean_absolute_difference_in_changes_between_members_as_percent_of_their_mean_size": 16.7}}}, {"quantity": "the adsorption energy, in eV", "methods_and_checks": [{"for": ["(001)-2×1, at the two atoms of one dimer (bare C and bare C)"], "about": "Plane-wave PAW DFT on slabs in the DFT code, with no zero-point terms. A learned potential proposed the structures, r²SCAN+rVV10 converged them, and any other method is a single point on those. This sort of step missed our check against measurements. Against 3 measured activation energies of hydrides' and HCl's sticking on Si(001) and Ge(001), with zero-point terms added and the lowest of our mechanisms for each, r²SCAN+rVV10 was off by 0.33 eV on average (98% of their mean size), and too low in each. On the same structures the error was 0.26 eV (77%) in HSE06-D3(BJ), 0.21 eV (62%) in rev-vdW-DF2, 0.19 eV (57%) in RPBE. An apparent activation energy of sticking is only a rough measure of the saddle's energy from the gas. RPBE has no dispersion term, so can put a state that dispersion binds, as it does a large adsorbed molecule, far too high. The methods' agreement is therefore also counted without it. A value “on a cluster” is a hybrid's on the slab, corrected to the named method on a cluster that is cut from it, and so isn't independent of that hybrid's."}, {"for": ["(110), at two bonded surface atoms (bare C and bare C)", "(111), at two neighbouring top atoms (bare C and bare C)"], "about": "Plane-wave PAW DFT on slabs in the DFT code, with no zero-point terms. A learned potential proposed the structures, r²SCAN+rVV10 converged them, and any other method is a single point on those. This sort of step missed our check against measurements. Against 3 measured activation energies of hydrides' and HCl's sticking on Si(001) and Ge(001), with zero-point terms added and the lowest of our mechanisms for each, r²SCAN+rVV10 was off by 0.33 eV on average (98% of their mean size), and too low in each. On the same structures the error was 0.26 eV (77%) in HSE06-D3(BJ), 0.21 eV (62%) in rev-vdW-DF2, 0.19 eV (57%) in RPBE. An apparent activation energy of sticking is only a rough measure of the saddle's energy from the gas. RPBE has no dispersion term, so can put a state that dispersion binds, as it does a large adsorbed molecule, far too high. The methods' agreement is therefore also counted without it."}], "members": [{"member": "(001)-2×1, at the two atoms of one dimer (bare C and bare C)", "r²SCAN+rVV10": -0.38, "CCSD(T) on a cluster": -0.46, "HSE06-D3(BJ)": -0.38, "rev-vdW-DF2": -0.34, "RPBE": 0.27, "ωB97M-V": -0.47}, {"member": "(110), at two bonded surface atoms (bare C and bare C)", "note": "Its own record lists a doubt.", "r²SCAN+rVV10": -0.44, "HSE06-D3(BJ)": -0.43, "rev-vdW-DF2": -0.41, "RPBE": 0.28, "ωB97M-V": -0.53}, {"member": "(111), at two neighbouring top atoms (bare C and bare C)", "note": "Its own record lists a doubt.", "r²SCAN+rVV10": -0.42, "HSE06-D3(BJ)": -0.44, "rev-vdW-DF2": -0.74, "RPBE": 0.76, "ωB97M-V": -0.65}], "agreement": {"margin": 0.03, "all methods but CCSD(T) on a cluster and RPBE": {"on_each_member's_sign": {"agree": 3, "disagree": 0}, "on_each_pair's_order": {"agree": 2, "disagree": 0, "too_close_to_tell": 1}}, "all methods": {"on_each_member's_sign": {"agree": 0, "disagree": 3}, "on_each_pair's_order": {"agree": 0, "disagree": 2, "too_close_to_tell": 1}}, "HSE06-D3(BJ) against r²SCAN+rVV10": {"on_each_member's_sign": {"agree": 3, "disagree": 0}, "on_each_pair's_order": {"agree": 2, "disagree": 0, "too_close_to_tell": 1}, "mean_difference": -0.00333, "mean_absolute_difference_as_percent_of_the_mean_size": 2.4, "mean_absolute_difference_in_changes_between_members_as_percent_of_their_mean_size": 50.0}, "rev-vdW-DF2 against r²SCAN+rVV10": {"on_each_member's_sign": {"agree": 3, "disagree": 0}, "on_each_pair's_order": {"agree": 2, "disagree": 0, "too_close_to_tell": 1}, "mean_difference": -0.0833, "mean_absolute_difference_as_percent_of_the_mean_size": 31.5, "mean_absolute_difference_in_changes_between_members_as_percent_of_their_mean_size": 600.0}, "ωB97M-V against r²SCAN+rVV10": {"on_each_member's_sign": {"agree": 3, "disagree": 0}, "on_each_pair's_order": {"agree": 2, "disagree": 0, "too_close_to_tell": 1}, "mean_difference": -0.137, "mean_absolute_difference_as_percent_of_the_mean_size": 33.1, "mean_absolute_difference_in_changes_between_members_as_percent_of_their_mean_size": 233.3}, "RPBE against r²SCAN+rVV10": {"on_each_member's_sign": {"agree": 0, "disagree": 3}, "on_each_pair's_order": {"agree": 0, "disagree": 1, "too_close_to_tell": 2}, "mean_difference": 0.85, "mean_absolute_difference_as_percent_of_the_mean_size": 205.6, "mean_absolute_difference_in_changes_between_members_as_percent_of_their_mean_size": 883.3}}}, {"quantity": "the reaction energy, in eV", "methods_and_checks": [{"for": ["(001)-2×1, at the two atoms of one dimer (bare C and bare C)"], "about": "Plane-wave PAW DFT on slabs in the DFT code, with no zero-point terms. A learned potential proposed the structures, r²SCAN+rVV10 converged them, and any other method is a single point on those. This sort of step missed our check against measurements. Against 3 measured activation energies of hydrides' and HCl's sticking on Si(001) and Ge(001), with zero-point terms added and the lowest of our mechanisms for each, r²SCAN+rVV10 was off by 0.33 eV on average (98% of their mean size), and too low in each. On the same structures the error was 0.26 eV (77%) in HSE06-D3(BJ), 0.21 eV (62%) in rev-vdW-DF2, 0.19 eV (57%) in RPBE. An apparent activation energy of sticking is only a rough measure of the saddle's energy from the gas. RPBE has no dispersion term, so can put a state that dispersion binds, as it does a large adsorbed molecule, far too high. The methods' agreement is therefore also counted without it. A value “on a cluster” is a hybrid's on the slab, corrected to the named method on a cluster that is cut from it, and so isn't independent of that hybrid's."}, {"for": ["(110), at two bonded surface atoms (bare C and bare C)", "(111), at two neighbouring top atoms (bare C and bare C)"], "about": "Plane-wave PAW DFT on slabs in the DFT code, with no zero-point terms. A learned potential proposed the structures, r²SCAN+rVV10 converged them, and any other method is a single point on those. This sort of step missed our check against measurements. Against 3 measured activation energies of hydrides' and HCl's sticking on Si(001) and Ge(001), with zero-point terms added and the lowest of our mechanisms for each, r²SCAN+rVV10 was off by 0.33 eV on average (98% of their mean size), and too low in each. On the same structures the error was 0.26 eV (77%) in HSE06-D3(BJ), 0.21 eV (62%) in rev-vdW-DF2, 0.19 eV (57%) in RPBE. An apparent activation energy of sticking is only a rough measure of the saddle's energy from the gas. RPBE has no dispersion term, so can put a state that dispersion binds, as it does a large adsorbed molecule, far too high. The methods' agreement is therefore also counted without it."}], "members": [{"member": "(001)-2×1, at the two atoms of one dimer (bare C and bare C)", "r²SCAN+rVV10": -2.33, "CCSD(T) on a cluster": -2.47, "HSE06-D3(BJ)": -2.44, "rev-vdW-DF2": -2.12, "RPBE": -0.65, "ωB97M-V": -2.58}, {"member": "(110), at two bonded surface atoms (bare C and bare C)", "note": "Its own record lists a doubt.", "r²SCAN+rVV10": -0.69, "HSE06-D3(BJ)": -0.9, "rev-vdW-DF2": -0.65, "RPBE": 0.92, "ωB97M-V": -1.18}, {"member": "(111), at two neighbouring top atoms (bare C and bare C)", "note": "Its own record lists a doubt.", "r²SCAN+rVV10": -2.25, "HSE06-D3(BJ)": -2.51, "rev-vdW-DF2": -2.46, "RPBE": -0.76, "ωB97M-V": -2.96}], "agreement": {"margin": 0.03, "all methods but CCSD(T) on a cluster and RPBE": {"on_each_member's_sign": {"agree": 3, "disagree": 0}, "on_each_pair's_order": {"agree": 2, "disagree": 1}}, "all methods": {"on_each_member's_sign": {"agree": 2, "disagree": 1}, "on_each_pair's_order": {"agree": 2, "disagree": 1}}, "HSE06-D3(BJ) against r²SCAN+rVV10": {"on_each_member's_sign": {"agree": 3, "disagree": 0}, "on_each_pair's_order": {"agree": 2, "disagree": 1}, "mean_difference": -0.193, "mean_absolute_difference_as_percent_of_the_mean_size": 11.0, "mean_absolute_difference_in_changes_between_members_as_percent_of_their_mean_size": 9.1}, "rev-vdW-DF2 against r²SCAN+rVV10": {"on_each_member's_sign": {"agree": 3, "disagree": 0}, "on_each_pair's_order": {"agree": 2, "disagree": 1}, "mean_difference": 0.0133, "mean_absolute_difference_as_percent_of_the_mean_size": 8.7, "mean_absolute_difference_in_changes_between_members_as_percent_of_their_mean_size": 25.6}, "ωB97M-V against r²SCAN+rVV10": {"on_each_member's_sign": {"agree": 3, "disagree": 0}, "on_each_pair's_order": {"agree": 2, "disagree": 1}, "mean_difference": -0.483, "mean_absolute_difference_as_percent_of_the_mean_size": 27.5, "mean_absolute_difference_in_changes_between_members_as_percent_of_their_mean_size": 28.0}, "RPBE against r²SCAN+rVV10": {"on_each_member's_sign": {"agree": 2, "disagree": 1}, "on_each_pair's_order": {"agree": 2, "disagree": 1}, "mean_difference": 1.59, "mean_absolute_difference_as_percent_of_the_mean_size": 90.7, "mean_absolute_difference_in_changes_between_members_as_percent_of_their_mean_size": 11.6}}}]}